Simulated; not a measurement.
{"formula": "BaLa2Sc2O7", "space_group": "P4_2/mnm", "property": "point defect", "of": {"defect": "La vacancy"}, "method": {"name": "r²SCAN supercell at one k-point, searched from several starting structures in PBEsol, corrected for its size, and set against HSE06's band edges", "program": "VASP 6.6.1, with our DFT code for the band edges and the permittivity, and pydefect 0.10.1 for the correction", "known_error": "This sort of defect wasn't checked systematically, but donors' levels deeper than 0.1 eV were 0.4 eV from measured ones on average, and anion vacancies' 0.6 eV; formation energies were 0.5 eV off for Schottky and Frenkel pairs, nearly all in halides, and a like calculation of neutral oxygen vacancies was 0.8 eV off."}, "notes": ["Only the nearest neighbours are listed, so longer bonds may be left out.", "The remaining notes are on the crystal's structure and ground state.", "The gap in r²SCAN is typically 20 to 30% too narrow, by our tests."], "caution": "Some of these results are doubtful; see the notes after them.", "structure": {"cell": {"a": 5.824, "c": 20.663}, "sites": [["Ba", "4f", 0.2418, 0.2418, 0], ["La", "8j", 0.23, 0.23, 0.1836], ["Sc", "8j", 0.2443, 0.2443, 0.4007], ["O", "4e", 0, 0, 0.0942], ["O", "4e", 0, 0, 0.376], ["O", "4g", 0.2813, 0.7187, 0], ["O", "8h", 0, 0.5, 0.11], ["O", "8j", 0.305, 0.305, 0.2921]], "relaxed_in": "r²SCAN", "starting_structure": "a calculated one from the Materials Project"}, "values": {"stable_charges": null, "transition_levels": null, "formation_energy_with_fermi_level_at_valence_band_top_eV": null, "formation_energy_with_fermi_level_in_mid_gap_eV": null}, "ground_state": {"method": "r²SCAN", "program": "our DFT code", "energy_above_hull_meV_per_atom": 0, "magnetic_order": "none"}, "notes_on_the_results": {"notes": ["Charges from +3 to −3 were calculated, in a supercell of 192 atoms whose images lie 11.6 Å apart. There, at one mean-value k-point, away from Γ, VASP relaxed 50 defect structures with PBEsol, and then, with r²SCAN, the best at each charge that the defect held. A relaxation stops, often at its first step in the second functional, once it is predicted to gain under 4 meV more in the first or 8 meV in the second, and that gain is counted. One that runs out of steps may have up to 50 meV left. The size correction (after Kumagai and Oba) uses a static permittivity of 25.", "The band edges are HSE06's, by our DFT code, 5.3 eV apart. Aligned by the mean electrostatic potential, HSE06's valence-band top lies 0.69 eV below r²SCAN's, and its conduction-band bottom 0.38 eV above r²SCAN's, whose gap is 4.26 eV with the supercell's settings. Unless it is said below, a deep level stays put while those edges move, so its depth changes by that edge's shift.", "The defect's levels aren't settled, since at a charge of −2 a run didn't finish or didn't settle.", "The study goes on without counting those runs of the defect, so none of the numbers below is settled. As the Fermi level rises through the gap, the defect's charge goes from +1 to 0, then −2, then −3. (+1/0) lies 0.74 eV above the valence-band top and 4.59 eV below the conduction-band bottom. (0/−2) lies 1.22 eV above the valence-band top and 4.11 eV below the conduction-band bottom. It takes more than one electron at once (negative U), and there the charge −1 lies 0.31 eV higher. (−2/−3) lies 1.43 eV above the valence-band top and 3.90 eV below the conduction-band bottom: its hole traps itself on a single O (one with 2 La and 1 Sc neighbours). That comes from the closed shell's own orbital, counted from the band edge, which avoids the self-interaction that spreads such a carrier. This level moves with that edge, so HSE06's shift is no part of its depth.", "At a charge of −3, its 7 nearest O (at first 2.33 to 2.65 Å away) move by up to 0.6 Å outwards. At a charge of 0, with one unpaired electron and 88% of the atoms' spin on two O, one O atom nearby moves 2.1 Å, and then has 1 O at 1.36 Å. At a charge of +1, one O atom nearby moves 2.6 Å, into the empty site, and then has 2 O at 1.45 to 1.51 Å. At a charge of −2 the defect has the trapped hole. 64% of its orbital is on one O, with 23% on another O nearby. The first O's bond to Sc, of 2.11 Å, lengthens by 0.09 Å, and its 2 bonds to La, of 2.36 Å, lengthen by 0.09 Å.", "Formation energy, not settled: 0.21 eV with the Fermi level in mid-gap (3.60 eV at the valence-band top and −7.79 eV at the conduction-band bottom), under the conditions of growth that favour the defect most, with a chemical potential, counted from the element at 0 K, of −7.85 eV for La, in equilibrium with O₂ gas at 1000 K and 1 bar, solid LaScO₃ from the Materials Project and solid Ba₂LaSc₃O₈ from our own calculations. Under the conditions that favour it least, it costs 7.58 eV more. Where the energy is below zero, the defect would form until it had moved the Fermi level.", "At a charge of 0 the defect can capture an electron from the conduction-band bottom, which frees 3.80 eV. Its luminescence isn't settled, since its levels aren't, so these numbers are only for information. The atoms then move, by 4.2 amu^½ Å in mass-weighted distance, and give 1.26 eV to phonons, so the emission peaks at 2.54 eV. Of that relaxation, 0.22 eV is the correction for the cell's size, mostly for the ions' polarisation beyond it. The motion and its forces are only those within the cell. By the forces that set off that motion, the phonons' mean energy is 81 meV, and so the Huang–Rhys factor is 16. That makes the band 0.75 eV wide at half its height in the cold, and 0.78 eV at 300 K. The two states' parabolas cross 1.3 eV up, which is the classical barrier to capture without light. Any error in HSE06's gap passes into these energies. This capture is at the level (0/−1), 1.53 eV above the valence-band top and 3.80 eV below the conduction-band bottom. That isn't among the levels above, since the state at a charge of −1 misses being stable by 0.31 eV where it comes nearest. In that state, one O atom nearby moves 2.2 Å, and then has 1 O at 1.50 Å.", "At a charge of +1 and −2 at least one starting structure didn't settle, or rearranged the whole cell, and is left out. At a charge of −1 or above, the vacancy's holes can bond the anions around it in many ways. So further starting structures brought those anions together, or moved one towards the empty site. The most promising new structures, if any, were also relaxed in r²SCAN, and count where it finds them clearly lower. A still lower one isn't ruled out. Much of the conduction-band bottom lies on La, whose 4f levels r²SCAN misplaces, so the defect's levels are less sure than usual."]}, "run_times": {"this_property": ["Our DFT code, r²SCAN single point (48 atoms, 16 k-points): 43 s on 4 vCPUs (Intel Xeon).", "Our DFT code, HSE06 single point with band energies (48 atoms, 16 k-points, bands at 2 k-points): 7.2 min on 32 vCPUs (Intel Xeon).", "Our DFT code, r²SCAN single point with band energies (48 atoms, 36 k-points, bands at 4 k-points): 24 s on 16 vCPUs (Intel Xeon).", "Our DFT code, r²SCAN DFPT Γ-point phonons, permittivity and Born charges with their ground state (48 atoms, 16 k-points, 16-point k-mesh for the field's response in a reduced basis): 25 min on 16 vCPUs (AMD EPYC).", "pydefect, finite-size charge corrections, 62 runs: 2 to 7 s each on 4 vCPUs, summing to 3.9 min.", "Its runs, timed or not, include those on the perfect crystal, and any on an element, but not those behind its hull of competing phases."]}}